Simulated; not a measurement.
{"formula": "K2TiSi3O9", "space_group": "P6_3/m", "property": "dielectric response", "method": {"name": "r²SCAN perturbation theory, at 0 K", "program": "dft", "known_error": "In our tests against measurements, in r²SCAN, electronic permittivities under 5, in transition metals' compounds, were typically 10% off (4 crystals), and static ones under 20 were 4% off (85, mostly measured at room temperature)."}, "notes": ["The indices and the reflectance, at normal incidence, hold well below the gap and above the vibrations, and the polarisability is by Clausius and Mossotti's relation. A single permittivity is a mean over directions, and the single index and the reflectance follow from the mean electronic permittivity. The principal indices are listed lowest first, and the birefringence is their spread.", "Tensors have x along a and y in the plane of a and b, and a Born tensor is that of the atom at its site's listed position, with a row for each direction of the field. An element's sites are numbered in the structure's order.", "The listed frequencies are harmonic, at Γ and transverse, with each degenerate set given once. Stability away from Γ wasn't calculated.", "The remaining notes are on the crystal's structure and ground state.", "In a wide-gap oxide of Ti, V, Nb, Ta, Mo or W, the gap in r²SCAN is typically 0 to 15% below the measured edge of absorption, by our tests."], "structure": {"cell": {"a": 6.772, "c": 9.965}, "sites": [["K", "4f", "1/3", "2/3", 0.0552], ["Ti", "2b", 0, 0, 0], ["Si", "6h", 0.3765, 0.126, 0.25], ["O", "6h", 0.4857, 0.4042, 0.25], ["O", "12i", 0.017, 0.7729, 0.6126]], "relaxed_in": "r²SCAN", "starting_structure": "a measured one from the Crystallography Open Database"}, "values": {"static_permittivity": 10.3, "electronic_permittivity": 2.99, "ionic_permittivity": 7.29, "refractive_index": 1.73, "principal_refractive_indices": [1.7, 1.7, 1.786], "birefringence": 0.086, "reflectance_below_the_gap": 0.071, "electronic_polarisability_Å3_per_formula_unit": 18.8, "static_permittivity_tensor": [[9.71, 0, 0], [0, 9.71, 0], [0, 0, 11.4]], "electronic_permittivity_tensor": [[2.89, 0, 0], [0, 2.89, 0], [0, 0, 3.19]], "born_charges_e": [{"site": "K", "mean": 1.23, "tensor": [[1.32, -0.01, 0], [0.01, 1.32, 0], [0, 0, 1.07]]}, {"site": "Ti", "mean": 5.27, "tensor": [[4.81, -0.52, 0], [0.52, 4.81, 0], [0, 0, 6.21]]}, {"site": "Si", "mean": 3.57, "tensor": [[3.66, 0.95, 0], [0.27, 3.2, 0], [0, 0, 3.85]]}, {"site": "O1", "mean": -1.93, "tensor": [[-1.56, -0.76, 0], [-0.45, -2.91, 0], [0, 0, -1.33]]}, {"site": "O2", "mean": -2.11, "tensor": [[-1.84, 0.64, -0.85], [0.64, -1.84, 0.69], [-0.94, 0.82, -2.65]]}], "infrared_active_frequencies_cm-1": [106, 115, 174, 244, 308, 339, 360, 362, 461, 578, 731, 922, 959, 1020], "permittivity_that_each_adds": [0.7, 2.11, 0.21, 0.06, 1.45, 0.52, 0.0, 0.94, 0.26, 0.02, 0.26, 0.32, 0.37, 0.08], "other_optical_frequencies_cm-1": [85, 89, 97, 110, 111, 117, 130, 137, 138, 164, 197, 200, 201, 211, 217, 269, 280, 335, 347, 354, 366, 377, 381, 384, 430, 474, 500, 511, 541, 558, 565, 596, 627, 651, 730, 922, 951, 953, 978, 982, 1016, 1018, 1065, 1166], "highest_polar_longitudinal_frequency_cm-1": 1133}, "ground_state": {"method": "r²SCAN", "program": "dft", "energy_above_hull_meV_per_atom": 0, "magnetic_order": "none"}, "notes_on_the_results": {"notes": ["Of the 7.29 that the ions add to the mean permittivity, 2.11 comes from the vibration at 115 cm⁻¹ (kinetic energy 77% K and 14% O), 1.45 from that at 308 cm⁻¹ (54% Ti and 46% O) and 0.94 from that at 362 cm⁻¹ (80% O and 14% Si). The lowest vibration that adds 0.1 or more is at 106 cm⁻¹ (77% K and 13% O), and adds 0.70. The polar vibrations' mean frequency, weighted by what each adds and taken over inverse squares, is 168 cm⁻¹.", "The lowest optical vibration's kinetic energy is 56% O and 35% K, and the highest one's 62% O and 38% Si.", "The structure's symmetry forbids piezoelectricity."]}, "run_times": {"this_property": ["r²SCAN DFPT Γ-point phonons, permittivity and Born charges with their ground state (30 atoms, 48 k-points, further k-points of its own for the field's response): 84 s on 16 vCPUs (Intel Xeon)."]}}